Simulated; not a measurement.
{"formula": "Pd4PtAu3", "space_group": "I4/mmm", "property": "magnetic moments under pressure", "method": {"name": "r²SCAN, from cells of slightly less and more volume with the shape and atoms relaxed, at 0 K", "program": "dft", "known_error": "In our tests of r²SCAN on three strongly magnetic metals, the net moment's fall with pressure was within 12% of the measured one in two of them, but three times too small in YFe₂, and in 29 crystals whose d ln m/d ln V was 1 or more, another meta-GGA found no magnetic order in half, and typically differed by a factor of two in the rest."}, "notes": ["The values leave out spin–orbit coupling.", "The remaining notes are on the crystal's structure and ground state.", "The magnetic orders were compared without spin–orbit coupling, which is strong on Pt, and can change which is lowest."], "caution": "The crystal's structure or ground state is in some doubt; see the notes after the results.", "values": {"log_moment_slope_with_log_volume": 2.01, "hydrostatic_bulk_modulus_GPa": 180}, "structure": {"cell": {"a": 4.002, "c": 15.883}, "sites": [["Pd", "8g", 0, 0.5, 0.1228], ["Pt", "2a", 0, 0, 0], ["Au", "2b", 0, 0, 0.5], ["Au", "4e", 0, 0, 0.2498]], "relaxed_in": "r²SCAN", "starting_structure": "a calculated one from the Alexandria database"}, "ground_state": {"method": "r²SCAN", "program": "dft", "energy_above_hull_meV_per_atom": 34, "magnetic_order": "ferromagnetic", "kind_of_order_is_decided_in_this_method": false}, "notes_on_the_results": {"notes": ["With 2% less and more volume (steps of 0.02 in ln V), and the shape and atoms relaxed, in the same magnetic order, the pressure changes by +3.81 and −3.40 GPa, which is a bulk modulus of 180 GPa. Each 1% of volume changes a by 0.35% and c by 0.29%.", "The integral of the spin density's size, which is 0.16 μB per atom, changes by −4.52% when squeezed and by +3.53% when stretched, so d ln m/d ln V is 2.01. The net moment changes by −0.048 and +0.035 μB per formula unit.", "The remaining notes are on the crystal's structure and ground state.", "The magnetic order is undecided, since the lowest states are too close to rank with confidence. DFT often gives a metal weak moments that the real one lacks, so this one's may not be real.", "Spin–orbit coupling takes the ground state's density of states at the Fermi level from 0.69 to 0.94 per eV per atom. So large a change may come from a sharp peak, and is then unreliable.", "Spin–orbit coupling takes the ground state's largest spin moment from 0.33 to 0.15 μB."]}, "run_times": {"this_property": ["r²SCAN relaxation in a fixed cell, 5 runs (8 atoms, 800 k-points, spin-polarised): from 12 s to 41 s (both of those: 3 steps) on 16 vCPUs, summing to 2.2 min."]}}